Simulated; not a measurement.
{"property": "capture of carriers at a defect's level", "host": "wurtzite AlN", "formula": "AlN", "space_group": "P6_3mc", "defect": "Sc on a site of Al next to a vacancy of N", "symbol": "Sc_Al–v_N", "level": "(+1/0)", "series": ["Capture at the levels of Sc_Al–v_N in wurtzite AlN", "Capture at the (+1/0) level of Sc_Al in wurtzite AlN, alone and with a neighbouring defect", "Capture at the (+1/0) level of v_N in wurtzite AlN, alone and with a neighbouring defect"], "method": "Every value is calculated by DFT, and not measured, in our plane-wave PAW DFT code. Each is under its method's name: the screened hybrid HSE06; DD-r²SCAN, which is r²SCAN with a share of 1/ε∞ = 0.236 of unscreened exact exchange; the middle-range hybrid HISS; or plain r²SCAN, whose gap is too narrow. The cell has 160 sites, on r²SCAN's lattice, with one mean-value k-point and smooth cutoffs centred on 480 eV (HSE06 and HISS) and 510 eV (DD-r²SCAN and r²SCAN). Each charge's start came from a search of many sites, shapes and spins in r²SCAN and HSE06, on an earlier build. HSE06 relaxed those starts. To find two states that a downhill path joins, one charge's structure is then given the other charge and relaxed. Each method relaxed both states at those spins, and followed each along the line through the minima, with closed shells kept unpolarised. Lower electronic states were searched for at both minima's structures, and not at the other points. The points take a looser SCF tolerance than the default, which moved a test's energy by under 0.2 meV. Where the carrier leaves its orbital on the defect, the difference of the two curves is extended as a straight line. Levels have Kumagai and Oba's correction (Phys. Rev. B 89, 195205), and count from that method's own band edges. The ions beyond the cell are added, as a second vibration that a point charge displaces, to the relaxation energies, Huang–Rhys factors, light, barriers and cross-sections. Cross-sections follow Alkauskas, Yan and Van de Walle (Phys. Rev. B 90, 075202), on each method's anharmonic curves. All take HSE06's electron–phonon coupling with the bands within 26 meV of the edge, uncorrected for the cell's charge, and a point charge's Sommerfeld factor at HSE06's harmonic mean mass. That analysis is by our own code. There is no spin–orbit coupling, dispersion term, vibrational entropy or narrowing of the gap by vibrations.", "lab_check": {"result": "This kind missed most of the marks that were set before it was compared with measurements. Only its levels passed. The figures are HSE06's, mostly for Si, Ge and GaN, and no gate oxide or silicon nitride was checked.", "levels": "Passed in HSE06 and DD-r²SCAN, and missed in the other two. 55 of 57 were found, and missed by 0.13 eV on average (10% of the gap), and by up to 0.67. DD-r²SCAN's missed by 0.13, HISS's by 0.18 and r²SCAN's by 0.28. Differences within a host missed by 0.14 eV, which is 90% of their mean size, though those over 0.2 eV had the right sign in 93% of pairs. The only three in oxides (Ga₂O₃ and ZnO) were all about 0.4 eV too shallow (34 to 71% of their depth). HSE06's gaps of GaN and AlN are 8% too narrow, and the other hybrids' 5 to 16% too wide. Oxides' gaps may be further off.", "relaxation_energies": "Missed. 20 were too large by 0.17 eV on average (53% of the measured mean), as an offset and not a factor, and the other hybrids' were larger still. In GaN about 0.07 eV of that comes from how the measured ones are defined. Changes within a host were good to 28%, and those over 0.1 eV had the right sign in 96% of pairs. Ten phonon energies were 37% too low, largely as they leave out the ions beyond the cell.", "light": "Missed. All 16 energies were too low, by 0.45 eV on average (17%; DD-r²SCAN's missed by 12% and HISS's by 11%) and by up to 1.3 in ZnO, though changes over 0.2 eV within a host all had the right sign. Ten widths in GaN were within 11% on average, but their order was unreliable.", "cross_sections": "Missed badly. 30 of 44 got a value. The 16 that release under three times their relaxation energy were off by a median factor of 10, and by up to 10⁵. The other 14 were off by a median factor of about 6,000, and by up to 10¹⁰ or more, nearly all too low, as were all 7 at attractive centres.", "barriers": "Missed. The cross-sections' own had a value for only 11, which missed by 0.02 eV on average, or as much as their size. Of the 16 classical barriers on the curves, 8 were under 0.1 eV, and the rest were 0.12 to 2.3 eV. So a high barrier or a small cross-section here doesn't show that the real capture is slow."}, "known_error": "A random sample, of 69 levels of 25 defects, was repeated in HSE06 in a cell about twice as large, at one k-point. In gaps over 2 eV the levels moved by 0.3% of the gap on average, the relaxation energies by 1.5% of their mean and the barriers by 5% of theirs. In narrower gaps those were 1.3%, 7% and 27%, the last mostly in a few cases. Cross-sections typically moved under twofold, but at worst by over 10⁵ (in Ge). By the later, fuller set of those repeats, about one in nine distances between the minima, and one in seven Huang–Rhys factors, moved by 10% or more. Searching 26 crossings in all coordinates changed their barriers by about 20% of their mean, and lowered 5 by over 0.1 eV. In a small cell, VASP's HSE06 repeated 172 sums of the two relaxation energies to 0.3% of their mean in the wider gaps, and to 0.5% in the narrower. In one more it ended in another electronic state, and was 55% higher. A barrier that rests on an extended curve is rough. Searching 61 defects again, with three times the random moves, found a lower state at 7 of their 183 stable charges (4%).", "definitions": "Q is the mass-weighted distance along the straight line from the higher charge's minimum (x = 0) to the lower's (x = 1). A charge's relaxation energy is its energy at the other's structure above its own minimum. Its phonon energy is from the cell's curvature along Q about that minimum, and its Huang–Rhys factor counts the phonons in its relaxation. A barrier on the curves is the least classical energy at which the two states meet, with the carrier at its band's edge. Tunnelling or a crossing off the line can make a real activation energy far lower, and a repulsive centre's field adds to it. Marcus's is (released − λ)²/4λ, for the mean relaxation energy λ, where the two are within twofold. A capture is inverted if it releases more than the final charge's relaxation energy. Light's energies are vertical ones, between the level and that band's edge. They're given where they lie in the gap and both charges keep the carrier on the defect, and don't show that it glows. A width is at half height, for a Gaussian. It takes one vibration along the line for all those in the cell, and so is narrower than they would give wherever soft and stiff ones both take part. A cross-section is for direct capture by many phonons alone, into one final structure, and is the coefficient over √(3kT/m), with the density-of-states mass. It leaves out capture through excited or hydrogen-like states, other vibrations, Auger capture and light, so a real one can be far larger. The carrier is taken to be in its band, though many oxides trap holes by themselves. A host's atom between the sites, with an empty site beside it, has sometimes just swung aside by about 1 Å, with its bonds whole. A small v is a vacancy.", "band_gap_eV": {"HSE06": 5.59, "DD-r²SCAN": 6.65, "HISS": 6.62, "r²SCAN": 4.91}, "level_above_valence_band_eV": {"HSE06": 3.61, "DD-r²SCAN": 4.09, "HISS": 4.13, "r²SCAN": 3.02}, "distance_between_the_minima_u½Å": {"HSE06": 1.44, "DD-r²SCAN": 1.44, "HISS": 1.44, "r²SCAN": 1.43}, "longest_move_of_an_atom_Å": {"HSE06": 0.13, "DD-r²SCAN": 0.13, "HISS": 0.13, "r²SCAN": 0.13}, "part_of_each_relaxation_energy_from_ions_beyond_the_cell_eV": 0.2, "states": [{"charge": 1, "net_spin_μB": 0, "structure_in_HSE06": "One Sc lies on a 4-fold site of Al, with 4 N at 2.01 to 2.88 Å. A 4-fold site of N is empty, 1.80 Å from the Sc.", "relaxation_energy_eV": {"HSE06": 0.75, "DD-r²SCAN": 0.78, "HISS": 0.8, "r²SCAN": 0.72}, "phonon_energy_meV": {"HSE06": 46, "DD-r²SCAN": 48, "HISS": 49, "r²SCAN": 46}, "Huang_Rhys_factor": {"HSE06": 14.0, "DD-r²SCAN": 14.0, "HISS": 14.0, "r²SCAN": 13.0}}, {"charge": 0, "net_spin_μB": 1, "structure_in_HSE06": "One Sc lies on a 4-fold site of Al, with 4 N at 2.07 to 2.88 Å. A 4-fold site of N is empty, 1.73 Å from the Sc.", "relaxation_energy_eV": {"HSE06": 0.74, "DD-r²SCAN": 0.78, "HISS": 0.8, "r²SCAN": 0.73}, "phonon_energy_meV": {"HSE06": 48, "DD-r²SCAN": 49, "HISS": 50, "r²SCAN": 48}, "Huang_Rhys_factor": {"HSE06": 13.0, "DD-r²SCAN": 14.0, "HISS": 14.0, "r²SCAN": 13.0}}], "electron_capture": {"reaction": "Sc_Al–v_N(+1) + e⁻ → Sc_Al–v_N(0)", "centre": "attractive", "energy_released_eV": {"HSE06": 1.98, "DD-r²SCAN": 2.56, "HISS": 2.49, "r²SCAN": 1.89}, "barrier_rests_on_an_extended_curve_in": "HSE06, DD-r²SCAN, HISS and r²SCAN", "Marcus's_barrier_eV": {"HSE06": 0.51, "DD-r²SCAN": 1.01, "HISS": 0.89, "r²SCAN": 0.47}, "emitted_light_eV": {"HSE06": 1.24, "DD-r²SCAN": 1.78, "HISS": 1.69, "r²SCAN": 1.16}, "its_width_at_0_K_eV": {"HSE06": 0.51, "DD-r²SCAN": 0.52, "HISS": 0.53, "r²SCAN": 0.51}, "absorbed_light_that_frees_the_carrier_eV": {"HSE06": 2.73, "DD-r²SCAN": 3.33, "HISS": 3.29, "r²SCAN": 2.61}, "doubts_on_the_cross_section": "The coupling along the line is very weak, as it is where symmetry forbids it, so other vibrations, or a band just past the edge, may carry the capture. An attractive centre often captures much faster through its hydrogen-like states.", "direct_multiphonon_cross_section_at_300_K_cm²": {"HSE06": 2.8e-22, "DD-r²SCAN": "under 1e-24", "HISS": "under 1e-24", "r²SCAN": 6.6e-22}, "in_HSE06": {"coupling_eV_per_u½Å": 0.0003, "coupling_taken_at": "Sc_Al–v_N(0)", "Sommerfeld_factor_at_300_K": 11.0, "coefficient_at_300_K_cm³_per_s": 5.9e-15, "cross_section_cm²": {"150 K": 2.2e-22, "450 K": 6e-22}, "its_activation_energy_near_300_K_eV": 0.03}}, "hole_capture": {"reaction": "Sc_Al–v_N(0) + h⁺ → Sc_Al–v_N(+1)", "centre": "neutral", "energy_released_eV": {"HSE06": 3.61, "DD-r²SCAN": 4.09, "HISS": 4.13, "r²SCAN": 3.02}, "barrier_on_the_curves_eV": {"HSE06": "over 2.5", "DD-r²SCAN": "over 2.5", "HISS": "over 2.5"}, "Marcus's_barrier_eV": {"HSE06": "over 2.5", "DD-r²SCAN": "over 2.5", "HISS": "over 2.5", "r²SCAN": 1.8}, "emitted_light_eV": {"HSE06": 2.86, "DD-r²SCAN": 3.31, "HISS": 3.33, "r²SCAN": 2.29}, "its_width_at_0_K_eV": {"HSE06": 0.52, "DD-r²SCAN": 0.53, "HISS": 0.54, "r²SCAN": 0.51}, "absorbed_light_that_frees_the_carrier_eV": {"HSE06": 4.35, "DD-r²SCAN": 4.87, "HISS": 4.92, "r²SCAN": 3.74}, "doubts_on_the_cross_section": "In HSE06 the capture releases over three times its relaxation energy, where one vibration gives far too little, and other routes usually take over. The coupling along the line is very weak, as it is where symmetry forbids it, so other vibrations, or a band just past the edge, may carry the capture.", "direct_multiphonon_cross_section_at_300_K_cm²": {"HSE06": "under 1e-24", "DD-r²SCAN": "under 1e-24", "HISS": "under 1e-24", "r²SCAN": "under 1e-24"}, "in_HSE06": {"coupling_eV_per_u½Å": 0.003, "coupling_taken_at": "Sc_Al–v_N(+1)", "Sommerfeld_factor_at_300_K": 1.0}}, "agreement_between_methods": {"the_level_lies": {"in the gap's upper half": "HSE06, DD-r²SCAN, HISS and r²SCAN"}, "the_lower_barrier_on_the_curves_is": {"the electron's": "HSE06, DD-r²SCAN, HISS and r²SCAN"}, "the_electron's_capture_is": {"inverted": "HSE06, DD-r²SCAN, HISS and r²SCAN"}, "the_hole's_capture_is": {"inverted": "HSE06, DD-r²SCAN, HISS and r²SCAN"}, "range_of_λ_among_the_hybrids_as_percent_of_its_mean": 7}, "atoms_in_HSE06": {"orbital_that_takes_the_carrier": "By Löwdin's projections at x = 0.5 and one k-point, which can make like atoms differ, it has 35% on Sc1 (mostly d), 15% on Al1 (mostly p) and 14% on Al2 (mostly p), and 2% on the half of the atoms that is furthest from the defect.", "bonds_and_near_distances_that_change_most_Å_from_+1_to_0": ["Al2–Al3 3.183 → 3.020", "Al1–Al3 3.181 → 3.023", "Al3–Sc1 3.079 → 2.926", "N1–Sc1 2.015 → 2.074", "N2–Sc1 2.015 → 2.072", "Al5–N5 1.917 → 1.867", "N4–Al4 1.916 → 1.868", "N6–Al1 1.851 → 1.889", "N7–Al2 1.851 → 1.889"], "shortest_distances_between_a_vacancy's_neighbours_Å": ["Al–Sc 3.08 → 2.93 (3.07 in the perfect crystal)", "Al–Sc 3.13 → 2.99 (3.11 in the perfect crystal)", "Al–Sc 3.13 → 3.00 (3.11 in the perfect crystal)", "Al–Al 3.18 → 3.02 (3.07 in the perfect crystal)", "Al–Al 3.18 → 3.02 (3.07 in the perfect crystal)", "Al–Al 3.18 → 3.21 (3.11 in the perfect crystal)"], "columns": "atom | place at x = 0, in Å from the defect's middle | move to x = 1, in Å | moments at x = 0 and 1, in μB", "nearest_atoms": ["Sc1 | -0.75 0.43 0.24 | 0.07 -0.04 0.00 | 0.00 0.34", "Al1 | 2.37 0.46 0.35 | -0.07 0.06 -0.04 | 0.00 0.13", "Al2 | 0.79 -2.29 0.35 | -0.09 0.03 -0.04 | 0.00 0.13", "N1 | -2.46 -0.49 -0.28 | -0.01 -0.01 0.00 | 0.00 0.01", "N2 | -0.81 2.38 -0.28 | 0.01 0.02 0.00 | 0.00 0.01", "Al3 | 0.80 -0.47 -2.26 | 0.00 0.00 0.13 | 0.00 0.05", "N3 | -0.80 0.46 2.30 | 0.00 0.00 0.02 | 0.00 0.00", "N4 | -0.80 -3.10 -0.25 | -0.05 -0.09 -0.01 | 0.00 0.05", "N5 | 2.28 2.24 -0.24 | 0.06 0.08 -0.01 | 0.00 0.05", "N6 | 3.87 -0.45 -0.25 | -0.03 0.02 0.01 | 0.00 0.00", "N7 | 2.33 -3.14 -0.25 | -0.03 0.01 0.01 | 0.00 0.00", "Al4 | -0.80 -4.92 0.35 | -0.01 -0.03 0.00 | 0.00 0.01", "Al5 | 3.86 3.15 0.35 | 0.03 0.03 0.00 | 0.00 0.01"]}, "curves_in_HSE06": {"columns": "x | Q in u½Å | the cell's energy in eV above its own minimum, of Sc_Al–v_N(+1) | of Sc_Al–v_N(0). Brackets mark a point that the curve leaves out, as one charge's electrons are changing their state there or before it, and a dash one that wasn't obtained.", "points": ["-2.28 | -3.29 | 2.590 | –", "-1.66 | -2.39 | 1.392 | –", "-1.07 | -1.55 | 0.594 | –", "-0.51 | -0.74 | 0.137 | (1.115)", "0.00 | 0.00 | 0.000 | 0.545", "0.25 | 0.36 | 0.034 | 0.310", "0.50 | 0.72 | 0.135 | 0.139", "0.75 | 1.08 | 0.306 | 0.035", "1.00 | 1.44 | 0.546 | 0.000", "1.50 | 2.16 | 1.239 | 0.145", "2.01 | 2.90 | 2.253 | 0.607", "2.53 | 3.64 | 3.583 | 1.406", "3.06 | 4.41 | 5.298 | 2.606"]}, "host_crystal": {"primitive_cell_Å": ["3.1071 0.0000 0.0000", "-1.5536 2.6908 0.0000", "0.0000 0.0000 4.9789"], "supercell_matrix": [[-4, 0, 0], [1, -2, 2], [2, 5, 0]], "nearest_image_Å": 12.4, "means_over_directions_in_r²SCAN": {"optical_permittivity": 4.24, "static_permittivity": 8.23, "mean_longitudinal_optical_phonon_meV": 113}, "masses_of_one_band_and_valley_in_HSE06": {"electron": {"density_of_states": 0.3, "harmonic_mean": 0.3}, "hole": {"density_of_states": 1.6, "harmonic_mean": 0.64}}}, "run_times": ["HSE06 relaxation and search for lower electronic states in our DFT code, 3 runs (159 atoms): 15 to 19 s each on one H100.", "HSE06 in our DFT code: both charges' relaxations, the points of both curves, and the searches for lower electronic states (159 atoms): 111 s on one H100.", "HSE06 relaxation of the perfect supercell, and band edges in the primitive cell, in our DFT code (160 atoms): 16 s on one H200.", "HSE06 electron–phonon couplings with the band edges in our DFT code (159 atoms): 75 s on one H100.", "DD-r²SCAN in our DFT code: both charges' relaxations, the points of both curves, and the searches for lower electronic states (159 atoms): 148 s on one H100.", "DD-r²SCAN relaxation of the perfect supercell, and band edges in the primitive cell, in our DFT code (160 atoms): 17 s on one H200.", "HISS in our DFT code: both charges' relaxations, the points of both curves, and the searches for lower electronic states (159 atoms): 197 s on one H100.", "HISS relaxation of the perfect supercell, and band edges in the primitive cell, in our DFT code (160 atoms): 34 s on one H200.", "r²SCAN in our DFT code: both charges' relaxations, the points of both curves, and the searches for lower electronic states (159 atoms): 469 s on 32 vCPUs (Intel Xeon 6975P-C).", "r²SCAN relaxation of the perfect supercell, and band edges in the primitive cell, in our DFT code (160 atoms): 12 s on one H200."]}